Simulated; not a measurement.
{"formula": "Zr3IrAu2Zn3", "space_group": "P-62m", "property": "Mössbauer parameters", "of": {"nucleus": "197Au"}, "method": {"name": "r²SCAN", "program": "dft", "known_error": "Those of linear gold(I) were 11 to 38% too small, and those of square-planar gold(III) up to 1.9 mm/s off, most of all where the measured one is near zero."}, "notes": ["Spin–orbit coupling is left out, which can move the gradients at and beside Ir and Au. In our tests it moved some heavy elements' by next to nothing, and Bi's in Bi₂Se₃ by over half.", "The line was fitted to shifts from −1.47 to +2.45 mm/s, so one outside that range may be further off."], "values": {"sites": {"Au": {"isomer_shift_mm_per_s": null, "quadrupole_splitting_mm_per_s": 3.35, "Vzz_1e21_V_per_m2": 31.6, "asymmetry": 0, "Vzz_axis": "along c"}}}, "structure": {"cell": {"a": 7.49, "c": 3.252}, "sites": [["Zr", "3f", 0.3684, 0, 0], ["Ir", "1a", 0, 0, 0], ["Au", "2d", "1/3", "2/3", 0.5], ["Zn", "3g", 0.717, 0, 0.5]], "relaxed_in": "r²SCAN", "starting_structure": "a calculated one from the Open Quantum Materials Database"}, "ground_state": {"method": "r²SCAN", "program": "dft", "energy_above_hull_meV_per_atom": 78, "magnetic_order": "none"}, "notes_on_the_results": {"notes": ["The parameters are for atoms at rest. Velocities are for the γ ray of 77.3 keV. The splitting has the sign of eQVzz, for the ground level's tabulated quadrupole moment Q of +547 mb (Stone, IAEA, INDC(NDS)-0833, 2021).", "At Au the isomer shift comes out as +5.86 mm/s.", "By Löwdin's projections in the DFT code, Au's d orbitals hold 9.53 electrons, and dxy + dx²−y² − (dxz + dyz)/2 − dz² is −0.03, with z along the axis of Vzz. These counts move charge from anions to cations, so they compare only between sites with like neighbours, and to about 0.03 electron. A positive imbalance makes Vzz more positive, but uneven p orbitals, which aren't counted, often outweigh it.", "The isomer shift is against a source in Pt, from the density at the nucleus by a straight line that is fitted to the measured shifts of 12 sites. It misses those by nearly a fifth of their range, so the shift isn't given as a value."]}, "run_times": {"this_property": ["r²SCAN single point with electric field gradients (9 atoms, 3,025 k-points): 78 s on 4 vCPUs (Intel Xeon).", "r²SCAN single point with electric field gradients on a coarser k-mesh as a check (9 atoms, 1,620 k-points): 75 s on 4 vCPUs (Intel Xeon).", "r²SCAN single point (9 atoms, 735 k-points): 56 s on 4 vCPUs (Intel Xeon).", "Together these used 14 vCPU-minutes."]}}